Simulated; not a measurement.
{"material": "amorphous Ti₀.₉La₀.₁O₁.₉₅ on 4H-SiC", "family": "amorphous insulators on GaN and silicon carbide", "design": {"channel": "4H-SiC", "host": "Ti", "guest": "La", "share": 0.1, "nitrogen": 0}, "what": "one cell of amorphous Ti₀.₉La₀.₁O₁.₉₅", "formula": "La4Ti31O68", "method": "Quenched from the melt with the learned potential PET-MAD, which also gave the vibrations, and relaxed with its cell in r²SCAN (our DFT code). The gap with vibrations is from one snapshot, so its difference from the gap at rest is noisy. A gap is at Γ. It passes over one filled level for every 20 anions, and up to as many empty ones that are spread over fewer than ten atoms. The number of empty levels that are passed over is 0 in r²SCAN, 0 in HSE06, and in dielectric-dependent PBE0 0 at rest and 2 in the snapshot. So those four gaps may not all end on the same level. With no empty level passed over in each, and the same filled ones, the gaps would be 3.30, 4.51, 4.89 and 4.27 eV. Our DFT code is version 0.2.0, and VASP is version 6.6.1, in our patched build r10. PET-MAD gives forces in two ways, as the gradient of its energy and by a quicker direct prediction, which needn't agree with it. This cell was quenched with the gradient, and the glasses in the method's own check against measurements with the direct forces. The optical permittivity is from r²SCAN in VASP.", "check_against_measurements": {"summary": "Barriers for holes were compared with 18 photoemission values from three groups, mostly of simple oxides on GaN. A change of insulator within one group's values was 0.63 eV off, against 1.03 eV for predicting no change, but among the metal oxides alone it was hardly better than predicting no change. Barriers for electrons failed the same check (1.6 eV off, no better than no change), and oxynitrides, the interface's own dipole and the other properties are unchecked.", "properties": {"barrier for holes": {"bar": "missed, with an error in a change of 0.63 eV, where 0.5 was allowed and predicting no change gives 1.03", "least_change_taken_as_resolved": "0.65 eV"}}, "failed": {"barrier for electrons": "an error in a change of 1.63 eV, against a bar of 0.50 and 1.60 for predicting no change"}}, "known_limit": "Against 12 measured cases on GaN and SiC, ten of this method's conduction edges were within about 0.8 eV, as often high as low. MgO's was about 3 eV too low, and that of an oxide of Al and Ti 1.5 eV too high. So a change in the barrier for electrons between insulators was no better than predicting none.", "caveats": ["By our own rule, a cell is partly crystallised if its cations' strongest Bragg peak is over half a perfect crystal's. Glassy ones have 0.15 to 0.4 of it, and some lie between.", "The hybrid's gaps of these glasses can miss those of real films by about 2 eV either way. Silica's is 9.9 eV against a measured 8.9 (Afanas'ev and Stesmans, 2000), and MgO's barriers on GaN are 2.3 eV for holes and 0.1 for electrons, against a measured 1.2 and 2.8 (Supardan and colleagues, 2019)."], "quench_ps": 13.8, "partly_crystallised": false, "density_g_cm3": 3.936, "optical_permittivity_zz": 4.754, "gap_ev": {"r2scan": 3.304, "hse06": 4.507, "dielectric_dependent_pbe0": 4.887, "dielectric_dependent_pbe0_with_vibrations": 4.392}, "cations": {"La": {"anions_around": 7.75, "median_bond_angstrom": 2.529}, "Ti": {"anions_around": 5.419, "median_bond_angstrom": 1.926}}, "largest_force_left_ev_angstrom": 0.029, "structure_from_learned_potential": {"lattice_angstrom": [[11.261, 0.0, 0.0], [0.0, 11.261, 0.0], [0.0, 0.0, 11.261]], "sites_fractional": [["La", 0.5164, 0.0949, 0.6761], ["Ti", 0.008, 0.754, 0.2818], ["O", 0.5862, 0.4227, 0.4033], ["O", 0.6587, 0.6699, 0.7865], ["O", 0.9316, 0.6513, 0.6697], ["O", 0.1023, 0.64, 0.333], ["O", 0.7592, 0.0732, 0.0849], ["Ti", 0.0381, 0.5195, 0.6697], ["O", 0.506, 0.8379, 0.9443], ["O", 0.5795, 0.6506, 0.2217], ["La", 0.337, 0.2556, 0.2319], ["O", 0.0693, 0.9084, 0.958], ["Ti", 0.421, 0.9539, 0.0067], ["O", 0.2975, 0.569, 0.4691], ["Ti", 0.4182, 0.4665, 0.4767], ["Ti", 0.7796, 0.0726, 0.7763], ["Ti", 0.2531, 0.5716, 0.3102], ["O", 0.1453, 0.1652, 0.9248], ["O", 0.2053, 0.0931, 0.3287], ["O", 0.6967, 0.7717, 0.5686], ["Ti", 0.6835, 0.9324, 0.1465], ["O", 0.9923, 0.9862, 0.5815], ["Ti", 0.0327, 0.0636, 0.9758], ["O", 0.8095, 0.2484, 0.7386], ["O", 0.4965, 0.7133, 0.441], ["Ti", 0.4056, 0.4486, 0.9471], ["O", 0.1967, 0.4408, 0.2079], ["O", 0.5398, 0.0206, 0.0914], ["O", 0.5159, 0.4913, 0.6111], ["O", 0.6405, 0.1152, 0.8417], ["O", 0.3879, 0.0509, 0.8742], ["La", 0.6225, 0.2247, 0.0167], ["O", 0.2311, 0.7289, 0.8866], ["Ti", 0.4787, 0.7677, 0.2982], ["O", 0.7953, 0.3381, 0.442], ["Ti", 0.9016, 0.4628, 0.4109], ["Ti", 0.5257, 0.8018, 0.5871], ["O", 0.8311, 0.5689, 0.0412], ["O", 0.7247, 0.4872, 0.6817], ["O", 0.0035, 0.3884, 0.0305], ["O", 0.9901, 0.4114, 0.7736], ["Ti", 0.7439, 0.6539, 0.1443], ["Ti", 0.1267, 0.4868, 0.0694], ["O", 0.9172, 0.1254, 0.881], ["O", 0.8589, 0.7013, 0.241], ["O", 0.7078, 0.7959, 0.058], ["Ti", 0.6676, 0.3937, 0.5509], ["O", 0.968, 0.8097, 0.4305], ["O", 0.1823, 0.9348, 0.4739], ["O", 0.3167, 0.1012, 0.5827], ["O", 0.1018, 0.8666, 0.2015], ["O", 0.0206, 0.4603, 0.5197], ["Ti", 0.7781, 0.6387, 0.6263], ["O", 0.799, 0.5713, 0.4776], ["Ti", 0.0757, 0.85, 0.554], ["Ti", 0.3024, 0.184, 0.9086], ["O", 0.4752, 0.4929, 0.0801], ["O", 0.3339, 0.3327, 0.5069], ["O", 0.6031, 0.8782, 0.2783], ["Ti", 0.8978, 0.2989, 0.8516], ["O", 0.1945, 0.5365, 0.7041], ["O", 0.2967, 0.8619, 0.0767], ["Ti", 0.6877, 0.2751, 0.3153], ["O", 0.2422, 0.4598, 0.9638], ["O", 0.0962, 0.6488, 0.0804], ["O", 0.1614, 0.7678, 0.661], ["O", 0.7744, 0.9139, 0.8376], ["O", 0.312, 0.2606, 0.7652], ["Ti", 0.253, 0.2428, 0.611], ["Ti", 0.549, 0.4855, 0.2274], ["Ti", 0.6439, 0.8224, 0.8514], ["O", 0.9488, 0.0974, 0.371], ["O", 0.8042, 0.2682, 0.1972], ["O", 0.555, 0.2973, 0.2106], ["O", 0.2934, 0.0811, 0.1049], ["O", 0.4057, 0.7268, 0.6589], ["O", 0.7902, 0.3384, 0.9694], ["O", 0.7091, 0.4763, 0.1959], ["O", 0.8253, 0.9431, 0.2437], ["O", 0.3408, 0.6815, 0.2434], ["O", 0.3965, 0.4574, 0.3066], ["Ti", 0.3562, 0.0207, 0.4315], ["Ti", 0.0774, 0.0817, 0.4605], ["La", 0.7877, 0.9489, 0.4551], ["Ti", 0.2728, 0.675, 0.7388], ["O", 0.3575, 0.9091, 0.3001], ["O", 0.563, 0.8904, 0.7277], ["O", 0.3956, 0.2783, 0.0046], ["O", 0.0049, 0.1016, 0.1293], ["O", 0.1058, 0.2133, 0.5498], ["O", 0.554, 0.3992, 0.8638], ["Ti", 0.8646, 0.1025, 0.2121], ["Ti", 0.5648, 0.5257, 0.7663], ["O", 0.7294, 0.0458, 0.6281], ["O", 0.9387, 0.4554, 0.2554], ["Ti", 0.8594, 0.4207, 0.1087], ["O", 0.4179, 0.5703, 0.8301], ["Ti", 0.2336, 0.969, 0.2096], ["Ti", 0.1619, 0.7863, 0.0156], ["O", 0.7057, 0.1244, 0.3421], ["O", 0.4819, 0.9433, 0.5164], ["O", 0.4321, 0.1379, 0.3715], ["O", 0.6, 0.2641, 0.588]]}, "structure_after_r2scan": {"lattice_angstrom": [[10.646, 0.639, 0.062], [0.639, 11.29, 0.21], [0.062, 0.21, 11.018]], "sites_fractional": [["La", 0.4759, 0.1205, 0.6657], ["Ti", 0.993, 0.7779, 0.2736], ["O", 0.6113, 0.4207, 0.3938], ["O", 0.6633, 0.6488, 0.805], ["O", 0.9111, 0.6241, 0.7059], ["O", 0.1222, 0.7059, 0.3816], ["O", 0.8068, 0.0525, 0.0513], ["Ti", 0.0628, 0.5321, 0.6656], ["O", 0.5593, 0.8707, 0.9837], ["O", 0.5976, 0.6469, 0.2182], ["La", 0.3146, 0.2877, 0.2268], ["O", 0.0356, 0.9172, 0.9604], ["Ti", 0.4238, 0.9921, 0.0144], ["O", 0.3371, 0.5704, 0.4987], ["Ti", 0.449, 0.4358, 0.4873], ["Ti", 0.7692, 0.0637, 0.7382], ["Ti", 0.2637, 0.5946, 0.3462], ["O", 0.1097, 0.1584, 0.9168], ["O", 0.2001, 0.1167, 0.3167], ["O", 0.6858, 0.748, 0.5839], ["Ti", 0.6967, 0.922, 0.1012], ["O", 0.0077, 0.972, 0.5992], ["Ti", 0.978, 0.0698, 0.9713], ["O", 0.8002, 0.2403, 0.6644], ["O", 0.5087, 0.7577, 0.4294], ["Ti", 0.379, 0.4665, 0.958], ["O", 0.1809, 0.4921, 0.2487], ["O", 0.558, 0.0584, 0.0816], ["O", 0.5669, 0.5169, 0.6152], ["O", 0.6339, 0.1301, 0.8164], ["O", 0.3838, 0.0693, 0.8711], ["La", 0.6479, 0.2315, 0.0096], ["O", 0.2066, 0.748, 0.8831], ["Ti", 0.4768, 0.7818, 0.2779], ["O", 0.8037, 0.2882, 0.4432], ["Ti", 0.9434, 0.3836, 0.4445], ["Ti", 0.5017, 0.8083, 0.5981], ["O", 0.9147, 0.538, 0.0702], ["O", 0.7507, 0.438, 0.7403], ["O", 0.0743, 0.3572, 0.0935], ["O", 0.0189, 0.3728, 0.7321], ["Ti", 0.7728, 0.6328, 0.1478], ["Ti", 0.097, 0.524, 0.1049], ["O", 0.8992, 0.1321, 0.8286], ["O", 0.8655, 0.6749, 0.2675], ["O", 0.7594, 0.7653, 0.0431], ["Ti", 0.7045, 0.363, 0.5761], ["O", 0.9327, 0.8246, 0.4379], ["O", 0.1872, 0.9253, 0.4588], ["O", 0.2479, 0.1199, 0.5567], ["O", 0.1096, 0.8831, 0.2045], ["O", 0.0866, 0.456, 0.5231], ["Ti", 0.7647, 0.6056, 0.6448], ["O", 0.8178, 0.4947, 0.5242], ["Ti", 0.0791, 0.8246, 0.5243], ["Ti", 0.2628, 0.1997, 0.9084], ["O", 0.4532, 0.5026, 0.09], ["O", 0.3182, 0.3348, 0.5114], ["O", 0.6173, 0.8756, 0.2371], ["Ti", 0.883, 0.3085, 0.791], ["O", 0.2091, 0.5146, 0.744], ["O", 0.2948, 0.8917, 0.0569], ["Ti", 0.6921, 0.2582, 0.3147], ["O", 0.2139, 0.5285, 0.9903], ["O", 0.07, 0.6965, 0.1218], ["O", 0.1191, 0.7028, 0.6395], ["O", 0.7777, 0.9075, 0.8151], ["O", 0.2749, 0.2557, 0.7475], ["Ti", 0.1915, 0.2863, 0.5971], ["Ti", 0.5598, 0.4872, 0.2254], ["Ti", 0.6577, 0.814, 0.8505], ["O", 0.9604, 0.0675, 0.371], ["O", 0.8174, 0.2438, 0.1927], ["O", 0.5617, 0.3035, 0.2023], ["O", 0.2957, 0.1108, 0.0889], ["O", 0.3608, 0.7565, 0.6541], ["O", 0.8505, 0.3206, 0.9605], ["O", 0.7225, 0.4644, 0.154], ["O", 0.8537, 0.91, 0.2259], ["O", 0.346, 0.6917, 0.2501], ["O", 0.4017, 0.4552, 0.3201], ["Ti", 0.3448, 0.0419, 0.4144], ["Ti", 0.0779, 0.0706, 0.4928], ["La", 0.725, 0.9138, 0.4305], ["Ti", 0.2606, 0.6701, 0.7509], ["O", 0.3649, 0.9365, 0.2778], ["O", 0.5412, 0.8794, 0.7433], ["O", 0.3454, 0.3094, 0.996], ["O", 0.03, 0.0952, 0.1326], ["O", 0.045, 0.2419, 0.5143], ["O", 0.543, 0.391, 0.8817], ["Ti", 0.885, 0.0731, 0.2265], ["Ti", 0.5725, 0.5166, 0.7825], ["O", 0.6947, 0.041, 0.5971], ["O", 0.9485, 0.4047, 0.2905], ["Ti", 0.9046, 0.3745, 0.1133], ["O", 0.4125, 0.5848, 0.8313], ["Ti", 0.2092, 0.0063, 0.1939], ["Ti", 0.1539, 0.8094, 0.0294], ["O", 0.7091, 0.0998, 0.3172], ["O", 0.4674, 0.9587, 0.526], ["O", 0.4326, 0.1562, 0.374], ["O", 0.554, 0.2999, 0.5827]]}, "run_times": ["r²SCAN and HSE06 on the channel's crystal in our DFT code (8 atoms): 8 s on 16 vCPUs (Intel Xeon).", "melt and quench of the insulator on the channel with PET-MAD, 10 runs (283 atoms): 866 to 1,458 s each on 16 vCPUs (AMD EPYC, Intel Xeon).", "r²SCAN relaxation of the stack in our DFT code, 10 runs (379 atoms): 269 to 809 s each on 16 vCPUs (Intel Xeon).", "melt, quench and vibrations of the glass with PET-MAD, on its energy's gradient, 6 runs (103 atoms): 3,712 to 4,238 s each on 4 vCPUs (AMD EPYC).", "r²SCAN relaxation of the glass in our DFT code, 6 runs (103 atoms): 164 to 595 s each on 16 vCPUs (AMD EPYC, Intel Xeon).", "levels of the glass in our DFT code, once with HSE06 and twice with dielectric-dependent PBE0, 6 runs (103 atoms): 295 to 743 s each on 16 vCPUs (AMD EPYC, Intel Xeon)."]}